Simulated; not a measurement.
{"material": "amorphous La₉₀Hf₁₀ oxide", "family": "amorphous high-κ oxides", "design": {"base": "La", "second": "Hf", "second_percent": 10, "third": null, "third_percent": 0, "fourth": null, "fourth_percent": 0, "nitrogen": 0}, "nominal_atomic_percent": {"Hf": 3.92, "La": 35.29, "O": 60.78}, "method": "The learned potential PET-MAD-S 1.6 cooled 6 melts of about 102 atoms (starting temperature 3800 to 4400 K) at 85 to 260 K/ps, with its pressure corrected to DFT's, to 45% of their starting temperature, and then to 300 K in a few ps. r²SCAN+rVV10 then relaxed each glass's atoms and volume at 0 K. Springs kept the hot anions from pairing. So fast a quench leaves more disorder than a real glass has, and the composition may really crystallise or unmix. VASP then calculated the cells in r²SCAN+rVV10 at one k-point, without spin. A cell counts as relaxed if no force is over 0.15 eV/Å. A learned potential proposes how the ions follow a strain or a field, and directions in which it slides are pinned. That can leave one cell's modulus a fifth too high. The moduli are Voigt's averages, an upper bound. Neighbours are counted within 1.32 times the cation's usual distance to its three nearest anions, and their means are over the cations. The mean bond length averages each kind of bond's median. The formation energy is from the elements' crystals and molecules, whose runs had their own cutoff and k-meshes, with no correction. The electrons' responses are plain r²SCAN's. The spectrum is of independent electrons on a finer mesh, with the empty bands raised by HSE06's shift. Tauc's line is fitted where α is 30,000 to 200,000 per cm, and no gap is given where it ends well below the cells' lowest transitions. The index is at 633 nm, from ε∞ in a finite field, with that spectrum's dispersion.", "check_against_measurements": {"summary": "Against measurements on dense films and bulk glasses of oxides and oxynitrides, this method's mean error, and its root-mean-square error in a change, were: density 1% low and 5% (45 cases); Young's modulus 18% low and 21% (29 cases); index 1% high and 3% (34 cases); dielectric constant κ 3% low and 37% (76 cases); Tauc gap 13% low and 23% (31 cases, and 1 with no value). Over amorphous materials of all sorts, they were 1% high and 2% for 50 bond lengths, and 1% high and 13% for 53 coordination numbers. No formation energy or thermal conductivity was compared.", "properties": {"density": {"bar": "met", "least_change_taken_as_resolved": "12%"}, "Young's modulus": {"bar": "missed, with an error in a change of 21% (23% among films), against a bar of 11% and 64% for predicting no change", "least_change_taken_as_resolved": "26%"}, "refractive index": {"bar": "missed, with an error in a change of 4.1% among films, against a bar of 3.5% and 19% for predicting no change", "least_change_taken_as_resolved": "7%"}, "dielectric constant κ": {"bar": "missed, with an error in a change of 37% (45% among films), against a bar of 15% and 90% for predicting no change", "least_change_taken_as_resolved": "57%"}, "Tauc gap": {"bar": "missed, with an error in a change of 23%, against a bar of 9% and 39% for predicting no change", "least_change_taken_as_resolved": "26%"}, "mean bond length": {"bar": "missed, with an error in a change of 2.7% among films, against a bar of 2% and 22% for predicting no change", "least_change_taken_as_resolved": "4%"}, "mean coordination number": {"bar": "missed, with an error in a change of 13% (15% among films), against a bar of 10% and 69% for predicting no change", "least_change_taken_as_resolved": "17%"}}}, "known_limit": "In the comparison with measurements, five of nine films with much La or Zr had a calculated κ of 1.6 to 1.8 times the measured one, though two of LaLuO₃ had a third too little. So a rise in κ that comes from adding either may not be real.", "density_g_per_cm3": {"mean": 6.528, "standard_error": 0.026, "cells": 6}, "youngs_modulus_gpa": {"mean": 80.72, "standard_error": 2.92, "cells": 6}, "refractive_index": {"mean": 2.091, "standard_error": 0.004, "cells": 4}, "static_dielectric_constant": {"mean": 26.989, "standard_error": 0.907, "cells": 4}, "tauc_gap_ev": {"mean": 4.961, "standard_error": 0.047, "cells": 4}, "mean_coordination": {"mean": 6.342, "standard_error": 0.045, "cells": 6}, "mean_bond_length_angstrom": {"mean": 2.421, "standard_error": 0.005, "cells": 6}, "formation_energy_ev_per_atom": {"mean": -3.678, "standard_error": 0.005, "cells": 6}, "reuss_lower_bound_on_youngs_modulus_gpa": 72.912, "neighbours": {"Hf": {"O": {"number": 5.667, "median_distance_angstrom": 2.078}}, "La": {"O": {"number": 6.417, "median_distance_angstrom": 2.454}}, "O": {"Hf": {"number": 0.366, "median_distance_angstrom": 2.078}, "La": {"number": 3.726, "median_distance_angstrom": 2.454}}}, "spectrum": {"note": "Near and below the gap it includes the defect states that so fast a quench leaves.", "photon_energy_ev": [4.0, 4.5, 5.0, 5.5, 6.0, 6.5, 7.0, 7.5, 8.0], "epsilon_2": [0.0, 0.0, 0.048, 0.442, 1.464, 3.089, 4.985, 5.424, 4.763]}, "notes_on_the_results": {"remarks": ["2 of the 6 melts showed Bragg peaks at first, and ended amorphous only when cooled again, faster.", "HSE06's highest filled and lowest empty levels at Γ, which may be a defect's, lie 4.83, 4.71, 4.86, 4.67 eV apart in the cells. It puts the six levels on each side of the gap 1.07 eV further apart, on average, than r²SCAN does.", "Tauc's line is fitted to the cells' mean r²SCAN spectrum of independent electrons, raised by that much, where α is 30,000 to 200,000 cm⁻¹. α first reaches 10,000 cm⁻¹ at 5.15 eV and 100,000 cm⁻¹ at 5.80 eV.", "The cells' own indices are 2.098, 2.092, 2.095, 2.079, and those cells' mean density is 6.551 g/cm³."]}, "run_times": ["melt and quench on the learned potential PET-MAD-S 1.6 (with VASP's single points, to correct its pressure), 6 runs (102 atoms): 10,028 to 26,637 s each on 4 vCPUs (AMD EPYC, Intel Xeon).", "r²SCAN+rVV10 relaxation in VASP, 6 runs (102 atoms): 509 to 2,865 s each on 16 vCPUs (AMD EPYC, Intel Xeon).", "r²SCAN response to a field in VASP, 4 runs (102 atoms): 3,051 to 8,748 s each on 16 vCPUs (AMD EPYC, Intel Xeon).", "r²SCAN+rVV10 force constants in VASP, 4 runs (102 atoms): 1,231 to 3,562 s each on 16 vCPUs (AMD EPYC, Intel Xeon).", "r²SCAN+rVV10 elastic constants in VASP, 6 runs (102 atoms): 2,759 to 6,275 s each on 16 vCPUs (AMD EPYC, Intel Xeon).", "HSE06 levels in VASP, 4 runs (102 atoms): 638 to 1,429 s each on 16 vCPUs (AMD EPYC, Intel Xeon).", "r²SCAN optical spectrum in VASP, 4 runs (102 atoms): 1,620 to 2,307 s each on 16 vCPUs (AMD EPYC, Intel Xeon).", "r²SCAN response to a field in VASP (again, by damped steps, as the Born charges had missed their sum rule) (102 atoms): 3,422 s on 16 vCPUs (Intel Xeon)."]}